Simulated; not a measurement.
{"material": "ZrO2 with Tb on 6.25% of the cation sites and compensating vacancies on 1.56% of the O sites, stress-free", "series": ["ZrO2 with 2 X on cation sites and 1 anion vacancy, in a cell of 32 formula units, stress-free: the element X changes", "Fluorite oxides with 2 Tb on cation sites and 1 anion vacancy, in a cell of 32 formula units, stress-free: the host changes", "ZrO2 with 2n Tb on cation sites and n anion vacancies, in a cell of 32 formula units, stress-free: the number n changes"], "method": "Plane-wave PAW DFT in our DFT code, with static nuclei, in a neutral periodic cell of 32 formula units, Zr30Tb2O63. Structures were searched with the learned potential PET-MAD, which also proposed the steps, and relaxed on r²SCAN+rVV10's forces at the k-point (¼, ¼, ¼). Values in r²SCAN, PBEsol and LDA are each relaxed again in that functional, on its own lattice, and HSE06's are single points on the r²SCAN+rVV10 structures. Energies, gaps and charges are taken on four k-points that include Γ, after a search for lower electronic states, which also tries spin in the main method, and in the others if the gap is narrow. A gap is between the last filled and the first empty level there, a defect's included. The smooth cutoff is centred at 570 eV, or 510 eV in HSE06. The cell's edges are free and its angles held. The polar phase's long axis is a, its polar and spacer layers alternate along b, and its polar axis is c. Space groups are those of the pure oxides. The starting state was tested for a plateau by relaxing its atoms further, towards 0.001 eV/Å, and then its cell if they moved, and any fall of over 0.5 meV per formula unit was kept. The reversed states and any minimum on a route weren't tested so. The cations are in one fixed quasi-random arrangement. The 4f shell of Tb is held in the core. Coordinations are Hoppe's effective ones, with their weighted bond lengths. The dopants' and vacancies' sites aren't searched again in the reversed state, so it can differ in energy. Uniform reversal is a climbing elastic band on which the rows of anions along c are held in step, as is the ions' net shift along a and b. The atoms are otherwise free. A barrier is its top over the starting state. That top wasn't tested for a second unstable direction, so a lower way may lie beside it. The polarisation is half the charge that a reversal moves along c, by Berry phases. Those phases, and the images' and the reversed state's energies, are at (¼, ¼, ¼). The steepest slope is the field along c at which the band's own path would run downhill throughout. Nothing is relaxed in a field, so it only estimates the intrinsic coercive field. Real films switch by nuclei and moving walls, at lower fields. The free path holds no atoms, and its barrier depends on the cell's size. It was searched with PET-MAD, on which its way between the saddles rests. The other methods have only the saddle that is highest in the main one.", "known_errors": ["The checks against measurements give mean differences, for r²SCAN+rVV10 unless another method is named. Our marks were set beforehand. A value's is in brackets, and changes between compositions or stresses have to be within 50% of their size, with 80% going the right way.", "The polarisation by the tetragonal route, against spontaneous ones inferred from Y-doped HfO2 films: 12% off on 3 values (mark 20%). This met our marks.", "That polarisation, against √3 times the remanent one of (111) HfO2 films with Ce, Y or Zr: 2.1 times as large on 5 values (mark 20%); the changes are 46% off; 2 of 2 go the right way. This missed our marks. A remanent value counts only the part of a film that is polar and switches.", "The steepest slope of a uniform reversal's energy against its polarisation, on the route where it's least, against the coercive fields along c of (111) HfO2 films with Ce, Y or Zr: 7.7 times as large on 5 values (mark 50%). This missed our marks. Films switch by nuclei and moving walls.", "Barriers have no measured values. Other dopants weren't checked, nor the effects of vacancies or strain.", "VASP's r²SCAN+rVV10 differs by 4% on 22 barriers (of 74 meV per formula unit on average).", "In undoped crystals, on 24 barriers (of 106 meV per formula unit on average), the differences from the RPA are 5% for r²SCAN+rVV10, 7% for r²SCAN, 5% for PBEsol, 9% for LDA and 12% for HSE06.", "The free path is searched twice, the second time harder, and the lower sound one is kept. ", "Our DFT code warns that the Berry phases' mesh is coarse, but 2×2×4 k-points changed 15 polarisations by 0.3% at most.", "Another quasi-random arrangement of the dopants changed 48 uniform barriers by 11% on average, and 37 meV per formula unit at most."], "starting_state": {"r²SCAN+rVV10": {"a_b_c_A": [5.275, 5.086, 5.122], "volume_per_cation_site_A3": 34.36, "by_element": {"Tb": {"coordination": 6.9, "bond_A": 2.311, "bader_charge_e": 2.21}, "Zr": {"coordination": 6.6, "bond_A": 2.143, "bader_charge_e": 2.69}, "O": {"coordination": 3.4, "bond_A": 2.148, "bader_charge_e": -1.35}}, "mean_anion_shifts_from_fluorite_A": {"tetragonal_along_a": 0.332, "polar_along_c": 0.262, "antipolar_along_c": 0.252}}, "gap_eV": {"r²SCAN+rVV10": 3.94, "HSE06": 5.03}}, "uniform_reversal": {"by the tetragonal structure": {"motion": "The threefold oxygens go back through their fluorite sites, and the same layers end polar.", "barrier_meV_per_formula_unit": {"r²SCAN+rVV10": 27.3, "r²SCAN": 26.7, "HSE06": 27.1}, "polarisation_uC_per_cm2": {"r²SCAN+rVV10": 47.9, "r²SCAN": 46.3, "PBEsol": 48.8, "LDA": 50.0}, "steepest_slope_as_a_field_there_and_back_MV_per_cm": {"r²SCAN+rVV10": [7.1, 5.4], "r²SCAN": [5.8, 4.7], "PBEsol": [7.0, 5.5], "LDA": [10.1, 8.8]}, "reversed_state's_energy_meV_per_formula_unit": {"r²SCAN": 13.5, "PBEsol": 12.8, "LDA": 13.6}, "r²SCAN+rVV10": {"tetragonal_minimum": "yes", "note": "A structure on the way lies below both polar states, so they're only metastable against it.", "anions'_mean_travel_against_the_cations_A": 0.524, "effective_charge_of_an_anion_over_that_travel_e": -1.99, "images": {"charge_switched_uC_per_cm2": [0.0, 5.9, 12.6, 21.5, 27.6, 35.9, 46.2, 57.7, 67.6, 76.6, 83.3, 89.7, 95.8], "energy_meV_per_formula_unit": [0.0, 3.6, 10.9, 16.0, 13.6, 4.6, -2.4, 6.8, 21.3, 27.2, 24.3, 17.8], "largest_force_left_eV_per_A": 0.05}}, "top": {"r²SCAN+rVV10": {"a_b_c_A": [5.25, 5.109, 5.125], "volume_per_cation_site_A3": 34.36, "by_element": {"Tb": {"coordination": 7.2, "bond_A": 2.316, "bader_charge_e": 2.22}, "Zr": {"coordination": 6.4, "bond_A": 2.137, "bader_charge_e": 2.69}, "O": {"coordination": 3.3, "bond_A": 2.145, "bader_charge_e": -1.35}}, "mean_anion_shifts_from_fluorite_A": {"tetragonal_along_a": 0.291, "polar_along_c": -0.15, "antipolar_along_c": -0.121}}, "gap_eV": {"r²SCAN+rVV10": 4.18, "HSE06": 5.27}}}, "with the layers changing roles": {"motion": "The spacer layers turn polar as the polar ones turn into spacers. Halfway is the Pbcn structure, or the tetragonal one where the antipolar shift vanishes.", "barrier_meV_per_formula_unit": {"r²SCAN+rVV10": 20.5, "r²SCAN": 20.8, "PBEsol": 20.8, "HSE06": 20.5}, "polarisation_uC_per_cm2": {"r²SCAN+rVV10": 47.9, "r²SCAN": 46.1, "PBEsol": 48.6, "LDA": 49.9}, "steepest_slope_as_a_field_there_and_back_MV_per_cm": {"r²SCAN": [5.3, 5.1], "PBEsol": [5.1, 5.0], "LDA": [8.3, 7.0]}, "reversed_state's_energy_meV_per_formula_unit": {"r²SCAN+rVV10": 6.0, "r²SCAN": 5.3, "PBEsol": 6.9, "LDA": 8.5}, "no_field": "In r²SCAN+rVV10 the band takes another way, or is too irregular for one.", "antipolar_shift_near_halfway_A": {"r²SCAN+rVV10": 0.01, "r²SCAN": 0.01, "PBEsol": 0.01, "LDA": 0.01}, "r²SCAN+rVV10": {"anions'_mean_travel_against_the_cations_A": 0.526, "effective_charge_of_an_anion_over_that_travel_e": -1.98, "images": {"charge_switched_uC_per_cm2": [0.0, 11.5, 23.7, 32.5, 39.0, 44.5, 48.3, 48.6, 45.5, 58.9, 74.5, 84.1, 95.8], "energy_meV_per_formula_unit": [0.0, 9.0, 16.9, 12.5, 6.8, 3.5, 2.9, 2.8, 3.6, 9.5, 20.5, 16.0, 6.0], "largest_force_left_eV_per_A": 0.06}}, "top": {"r²SCAN+rVV10": {"a_b_c_A": [5.244, 5.117, 5.117], "volume_per_cation_site_A3": 34.33, "by_element": {"Tb": {"coordination": 7.4, "bond_A": 2.336, "bader_charge_e": 2.22}, "Zr": {"coordination": 6.4, "bond_A": 2.138, "bader_charge_e": 2.69}, "O": {"coordination": 3.3, "bond_A": 2.147, "bader_charge_e": -1.35}}, "mean_anion_shifts_from_fluorite_A": {"tetragonal_along_a": 0.286, "polar_along_c": -0.139, "antipolar_along_c": 0.119}}, "gap_eV": {"r²SCAN+rVV10": 4.3, "HSE06": 5.41}}}, "across the cation planes": {"motion": "The threefold oxygens go on through a plane of cations, by the Pbcm structure. That moves charge the opposite way to the other two routes.", "barrier_meV_per_formula_unit": {"r²SCAN+rVV10": 143.2, "r²SCAN": 155.5, "PBEsol": 146.3, "LDA": 143.5, "HSE06": 176.9}, "polarisation_uC_per_cm2": {"r²SCAN+rVV10": 67.5, "r²SCAN": 68.5, "PBEsol": 67.2, "LDA": 67.9}, "steepest_slope_as_a_field_there_and_back_MV_per_cm": {"r²SCAN+rVV10": [15.1, 13.8], "r²SCAN": [16.1, 14.8], "PBEsol": [15.8, 14.7], "LDA": [16.3, 14.8]}, "reversed_state's_energy_meV_per_formula_unit": {"r²SCAN+rVV10": 15.2, "r²SCAN": 14.9, "PBEsol": 13.6}, "r²SCAN+rVV10": {"anions'_mean_travel_against_the_cations_A": 0.733, "effective_charge_of_an_anion_over_that_travel_e": -2.01, "images": {"charge_switched_uC_per_cm2": [0.0, 7.8, 16.9, 31.0, 48.9, 68.9, 87.6, 104.5, 117.5, 127.1, 135.0], "energy_meV_per_formula_unit": [0.0, 6.6, 30.6, 76.2, 122.8, 143.0, 125.0, 82.5, 44.4, 21.9, 15.2], "largest_force_left_eV_per_A": 0.07}}, "top": {"r²SCAN+rVV10": {"a_b_c_A": [5.309, 5.03, 5.021], "volume_per_cation_site_A3": 33.52, "by_element": {"Tb": {"coordination": 6.9, "bond_A": 2.313, "bader_charge_e": 2.2}, "Zr": {"coordination": 6.1, "bond_A": 2.126, "bader_charge_e": 2.67}, "O": {"coordination": 3.0, "bond_A": 2.12, "bader_charge_e": -1.34}}, "mean_anion_shifts_from_fluorite_A": {"tetragonal_along_a": 0.373, "polar_along_c": 0.623, "antipolar_along_c": 0.622}}, "gap_eV": {"r²SCAN+rVV10": 3.53, "HSE06": 4.63}}}}, "easiest_uniform_route": {"r²SCAN+rVV10": "with the layers changing roles", "r²SCAN": "with the layers changing roles", "PBEsol": "with the layers changing roles", "HSE06": "with the layers changing roles"}, "lowest_free_path_found": {"search": "PET-MAD relaxed 14 paths, towards 3 reversed states. The one that was kept, by its r²SCAN+rVV10 top, began as the route with the layers changing roles, taken as a moving front. It has 2 high summits in PET-MAD, of which r²SCAN+rVV10 refined 1.", "barrier_meV_per_formula_unit": {"r²SCAN+rVV10": 16.6, "r²SCAN": 16.8, "PBEsol": 17.0, "LDA": 14.6, "HSE06": 16.0}, "r²SCAN+rVV10": {"barrier_eV_per_cell": 0.53, "barrier_over_the_lowest_uniform_one": 0.81, "rows_of_oxygen_at_the_top": {"under a fifth of the way": 0, "on their way": 7, "over four fifths of the way": 9}}, "top": {"r²SCAN+rVV10": {"a_b_c_A": [5.244, 5.114, 5.12], "volume_per_cation_site_A3": 34.33, "by_element": {"Tb": {"coordination": 7.4, "bond_A": 2.34, "bader_charge_e": 2.22}, "Zr": {"coordination": 6.4, "bond_A": 2.139, "bader_charge_e": 2.69}, "O": {"coordination": 3.3, "bond_A": 2.148, "bader_charge_e": -1.35}}, "mean_anion_shifts_from_fluorite_A": {"tetragonal_along_a": 0.293, "polar_along_c": -0.158, "antipolar_along_c": 0.143}}, "gap_eV": {"r²SCAN+rVV10": 4.3, "HSE06": 5.42}}}, "changes": {"from": "ZrO2, stress-free", "the barrier to uniform reversal by the tetragonal structure, in meV per formula unit": {"r²SCAN+rVV10": -14.9, "HSE06": -14.0, "methods_agree_on_the_sign": "yes"}, "the barrier to uniform reversal with the layers changing roles, in meV per formula unit": "Not compared, as the two cases' bands pass by different structures halfway.", "the barrier to uniform reversal across the cation planes, in meV per formula unit": {"PBEsol": 11.5, "LDA": 12.8, "methods_agree_on_the_sign": "yes"}, "the barrier on the lowest free path found, in meV per formula unit": {"r²SCAN+rVV10": -25.6, "r²SCAN": -24.0, "PBEsol": -24.6, "LDA": -23.7, "HSE06": -24.9, "methods_agree_on_the_sign": "yes", "note": "The two paths lead to different reversed states, by different routes, which the methods can rank differently. The two paths differ in kind, as only one has its rows in step at its top."}, "the polarisation that reverses by the tetragonal structure, in μC/cm²": {"r²SCAN+rVV10": -5.8, "r²SCAN": -5.4, "PBEsol": -5.7, "LDA": -6.4, "methods_agree_on_the_sign": "yes"}, "the polarisation that reverses across the cation planes, in μC/cm²": {"r²SCAN+rVV10": 1.0, "r²SCAN": 0.7, "PBEsol": 1.0, "LDA": 1.8, "methods_agree_on_the_sign": "yes"}}, "r²SCAN+rVV10_structure_at_the_top_with_the_layers_changing_roles": {"cell_A": [[10.489, 0.0, 0.0], [0.0, 10.233, 0.0], [0.0, 0.0, 10.234]], "fractional_positions": {"Tb": "0.9987 0.0111 0.0249; 0.2432 0.5031 0.2674", "Zr": "0.0111 0.9967 0.5258; 0.0066 0.2513 0.2780; 0.9938 0.2602 0.7786; 0.0104 0.5082 0.0106; 0.0116 0.4946 0.5231; 0.9939 0.7488 0.2683; 0.9899 0.7608 0.7747; 0.2421 0.9964 0.2795; 0.2430 0.9992 0.7764; 0.2585 0.2555 0.0218; 0.2621 0.2553 0.5248; 0.2463 0.5010 0.7718; 0.2538 0.7643 0.0269; 0.2607 0.7564 0.5278; 0.5082 0.9928 0.0335; 0.5118 0.9951 0.5297; 0.4945 0.2534 0.2795; 0.4905 0.2590 0.7777; 0.5107 0.4925 0.0310; 0.5105 0.4931 0.5291; 0.4871 0.7521 0.2774; 0.4867 0.7557 0.7809; 0.7433 0.9885 0.2853; 0.7401 0.9874 0.7792; 0.7398 0.2325 0.0079; 0.7617 0.2491 0.5245; 0.7366 0.5072 0.2825; 0.7402 0.4954 0.7753; 0.7508 0.7488 0.0254; 0.7640 0.7550 0.5301", "O": "0.1618 0.1302 0.1384; 0.0890 0.1027 0.3743; 0.1761 0.1021 0.6159; 0.1004 0.1246 0.8686; 0.0910 0.3795 0.1434; 0.1406 0.3597 0.4044; 0.1086 0.3666 0.6518; 0.1462 0.3760 0.8992; 0.1394 0.6333 0.1186; 0.0795 0.6135 0.3788; 0.1705 0.6033 0.6156; 0.0863 0.6114 0.8615; 0.1089 0.8764 0.1586; 0.1484 0.8671 0.4038; 0.1075 0.8667 0.6514; 0.1401 0.8713 0.8976; 0.4183 0.1374 0.1287; 0.3390 0.1470 0.3737; 0.4231 0.1413 0.6278; 0.3428 0.1460 0.8766; 0.3694 0.3751 0.1408; 0.4004 0.3836 0.4004; 0.3596 0.3827 0.6483; 0.3939 0.3944 0.8933; 0.4024 0.6365 0.1246; 0.3415 0.6549 0.3802; 0.4189 0.6384 0.6298; 0.3289 0.6536 0.8709; 0.3570 0.8842 0.1507; 0.3978 0.8939 0.3982; 0.3597 0.8840 0.6516; 0.3912 0.8922 0.9004; 0.6690 0.0926 0.1276; 0.5914 0.1082 0.3791; 0.6737 0.1054 0.6280; 0.5969 0.1185 0.8876; 0.6272 0.3608 0.1464; 0.6477 0.3647 0.3999; 0.6084 0.3628 0.6481; 0.6380 0.3680 0.8945; 0.6506 0.6098 0.1295; 0.5845 0.6036 0.3738; 0.6703 0.6056 0.6238; 0.5854 0.6109 0.8788; 0.6029 0.8593 0.1494; 0.6444 0.8610 0.4016; 0.6088 0.8637 0.6520; 0.6368 0.8646 0.9013; 0.8975 0.1902 0.1267; 0.8431 0.1332 0.3823; 0.9265 0.1499 0.6246; 0.8456 0.1282 0.8750; 0.8937 0.3903 0.3744; 0.8575 0.3890 0.6442; 0.8857 0.3772 0.9116; 0.8919 0.6056 0.1386; 0.8307 0.6477 0.3765; 0.9204 0.6468 0.6216; 0.8396 0.6316 0.8807; 0.8506 0.8698 0.1531; 0.8988 0.8814 0.3996; 0.8592 0.8900 0.6492; 0.8810 0.8732 0.8980"}}, "run_times": ["tighter r²SCAN+rVV10 relaxations of the phases in our DFT code, 12 runs (95 atoms): 50 to 82 s each on 8 vCPUs (AMD EPYC 9755).", "one route's r²SCAN+rVV10 relaxations and elastic bands in our DFT code, with starts and steps from PET-MAD, 3 runs (95 atoms): 797 to 1,663 s each on 8 vCPUs (AMD EPYC 9755).", "a search for paths with PET-MAD, and its r²SCAN+rVV10 saddles in our DFT code, 2 runs (95 atoms): 928 to 1,412 s each on 16 vCPUs (AMD EPYC 9755).", "r²SCAN+rVV10 single points in our DFT code, with a search for lower electronic states and Bader charges (95 atoms): 1,562 s on 8 vCPUs (AMD EPYC 9755).", "the phases, bands and saddle relaxed again in r²SCAN, in our DFT code, with steps from PET-MAD (95 atoms): 1,588 s on 8 vCPUs (AMD EPYC 9755).", "tighter r²SCAN relaxations of the phases in our DFT code (95 atoms): 208 s on 8 vCPUs (AMD EPYC 9755).", "r²SCAN single points in our DFT code, with a search for lower electronic states (95 atoms): 640 s on 8 vCPUs (AMD EPYC 9755).", "the phases, bands and saddle relaxed again in PBEsol, in our DFT code, with steps from PET-MAD (95 atoms): 1,010 s on 8 vCPUs (AMD EPYC 9755).", "tighter PBEsol relaxations of the phases in our DFT code (95 atoms): 161 s on 8 vCPUs (AMD EPYC 9755).", "PBEsol single points in our DFT code, with a search for lower electronic states (95 atoms): 411 s on 8 vCPUs (AMD EPYC 9755).", "the phases, bands and saddle relaxed again in LDA, in our DFT code, with steps from PET-MAD (95 atoms): 1,180 s on 8 vCPUs (AMD EPYC 9755).", "tighter LDA relaxations of the phases in our DFT code (95 atoms): 192 s on 8 vCPUs (AMD EPYC 9755).", "LDA single points in our DFT code, with a search for lower electronic states (95 atoms): 344 s on 8 vCPUs (AMD EPYC 9755).", "HSE06 single points in our DFT code, with a search for lower electronic states (95 atoms): 57 s on one H100.", "r²SCAN+rVV10 single points in our DFT code, with a search for lower electronic states and Berry phases (95 atoms): 2,454 s on 8 vCPUs (AMD EPYC 9755).", "r²SCAN single points in our DFT code, with a search for lower electronic states and Berry phases (95 atoms): 1,759 s on 8 vCPUs (AMD EPYC 9755).", "PBEsol single points in our DFT code, with a search for lower electronic states and Berry phases (95 atoms): 1,149 s on 8 vCPUs (AMD EPYC 9755).", "LDA single points in our DFT code, with a search for lower electronic states and Berry phases (95 atoms): 866 s on 8 vCPUs (AMD EPYC 9755).", "r²SCAN+rVV10 single points in our DFT code, with a search for lower electronic states, 2 runs (95 atoms): 184 to 259 s each on 8 vCPUs (AMD EPYC 9755)."]}